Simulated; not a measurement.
{"fragment": "Al(N(CH3)3)", "formula": "AlC3H9N", "face": "Al₃Ta(110)", "about": "Part of a network of reactions for the thermal atomic layer deposition of Al3Ta on itself. The slab was cut from the crystal at rev-vdW-DF2's lattice (a = 3.846, c = 8.550 Å), and is 8.1 Å thick, with its lowest 57% of atoms held and Al outermost. In rev-vdW-DF2 it had the lowest surface energy of 23 endings of 9 low-index faces that aren't polar, each in its smallest cell, at chemical potentials midway between those of the film's equilibria with its two neighbouring solids. In rev-vdW-DF2's tests of this slab with Cl, CO and an adatom, a finer k-mesh than the energies' moved an energy of adsorption by up to 0.01 eV (0.7%), a wider cell (where the site was the same) by 0.01 eV (0.6%), and more held layers by 0.04 eV (2.3%), where the percentages are of those energies' mean size.", "method": "Plane-wave PAW DFT. rev-vdW-DF2 made the structures and vibrations, from starts that learned potentials proposed, and r²SCAN+rVV10, optB88-vdW and RPBE are single points on those structures. optB88-vdW is close kin to rev-vdW-DF2, so their agreement shows little, and RPBE has no dispersion, so it binds large fragments too weakly. A star marks what is adsorbed. Each fragment is alone in its cell on a clean face, where a film that grows is crowded and rough. Energies are electronic, with no zero-point energy unless they say so. The slab is Al66Ta18, with its lowest 48 atoms held, in a cell of 1.40 nm² by 27.5 Å, with a dipole correction. Its k-mesh is 2×2 shifted for structures and 3×3 for energies, which are extrapolated from a Gaussian smearing of 0.2 eV. Each energy had a search for lower electronic states. rev-vdW-DF2's also tested for a magnet, and the other methods have spin only where it found one. Free molecules and solids were relaxed in rev-vdW-DF2 too, in cells and meshes of their own, and each method has one cutoff for them and the slab. Atoms count as bonded within 1.22 times the sum of their covalent radii plus 0.1 Å, and hollows of different stacking aren't told apart. Wavenumbers are with the slab held still, so by the reduced mass the stretch of a bond to one of its atoms is too low, by up to about half where that atom is much the lighter.", "search": "The learned potential PET-MAD relaxed 112 starts, which were made by docking it at random sites. It then tried 96 changes to the lowest. Another learned potential relaxed 144 more starts. DFT relaxed 5 of the proposed structures.", "known_errors": ["Against 9 binding energies of H, O and small molecules on Ru, Rh and Ir, derived from measurements, the mean absolute error was 0.33 eV (29% of the mean size) in rev-vdW-DF2, 0.49 (43%) in r²SCAN+rVV10, 0.33 (29%) in optB88-vdW and 0.29 (25%) in RPBE. In rev-vdW-DF2, all of them were too strong. RPBE's error is mostly that of NH₃ and two alkanes, which it binds too weakly or not at all. In rev-vdW-DF2, 7 differences between them of over 0.2 eV (0.61 on average) were 25% off, and 100% had the right sign. So rev-vdW-DF2 missed our pass mark (0.2 eV and 25%, with differences under 50% off and 85% right in sign). Trends between faces are barely tested. No measured case had a halogen, a precursor or a large ligand, or was on Mo or a compound.", "In all 26 whole reactions that were checked against tabulated enthalpies (of metal halides, carbonyls and RuO₄), all four methods put the way from the gaseous precursor to the film too far uphill, by a mean 1.6 to 1.9 eV a molecule (47% to 57% of the mean size). Their spread doesn't show this error, and how it's shared among the steps is unknown.", "A random 75 early fragments were searched again, about three times as hard and from another seed. In rev-vdW-DF2 that found a state over 0.1 eV lower (3% of a mean formation energy) in 6 of them, by at most 0.8 eV. The larger ones among them had had about 50 to 65 starts on PET-MAD, where later ones have 112."], "formation_energy_eV": {"reaction": "Al(solid) + 3 CH4(g) + NH3(g) → Al(N(CH3)3)* + 3 H2(g)", "rev-vdW-DF2": 2.25, "r²SCAN+rVV10": 2.59, "optB88-vdW": 2.17, "RPBE": 3.36, "range": "1.19 eV, 46% of their mean size (0.42 eV without RPBE)", "signs": "agree"}, "in_rev-vdW-DF2": {"bonded": "Al to 5 Al", "bonds_to_the_slab_Å": {"Al1–Al(s)": [2.7, 2.75, 2.75, 2.91, 2.95]}, "own_bonds_Å": {"Al1–N6": 2.25, "C2–N6": 1.48, "N6–C7": 1.48, "N6–C11": 1.48}, "bader_charge_e": 0.13, "bader_charges_e": {"Al1": 0.21, "C2": 0.29, "N6": -1.1, "C7": 0.29, "C11": 0.29}, "work_function_eV": {"clean": 4.01, "with_it": 3.03}, "largest_move_of_a_slab_atom_Å": 0.25, "wavenumbers_cm-1": "33 47 51 92 96 158 183 241 243 254 282 285 411 414 433 790 994 996 1033 1072 1074 1194 1233 1238 1385 1386 1422 1424 1425 1428 1448 1452 1454 2899 2906 2914 2989 2990 2995 3023 3025 3028", "structure_Å": "Al1 0.00 0.00 1.38; C2 -2.35 -0.46 3.39; H3 -2.98 0.09 2.68; H4 -2.29 -1.51 3.06; H5 -2.80 -0.42 4.40; N6 -1.00 0.13 3.39; C7 -1.06 1.55 3.80; H8 -1.72 2.09 3.11; H9 -1.46 1.64 4.83; H10 -0.06 1.99 3.75; C11 -0.12 -0.62 4.31; H12 -0.06 -1.67 3.98; H13 0.89 -0.19 4.29; H14 -0.51 -0.58 5.34; Al(s) 0.32 -0.02 -1.30; Al(s) -1.05 -2.17 0.06; Al(s) 1.62 2.06 0.11; Al(s) 1.63 -2.10 0.09; Al(s) -1.05 2.15 0.03"}, "run_times": ["a search for a fragment's poses with the learned potential PET-MAD (98 atoms): 459 s on 16 vCPUs (AMD EPYC).", "relaxations with a learned potential, and not DFT (98 atoms): 16 s on one shared H100.", "rev-vdW-DF2 relaxation of a slab, 6 runs (84 to 98 atoms): 35 to 1,330 s each on 16 vCPUs (AMD EPYC, Intel Xeon).", "rev-vdW-DF2 single point on a slab, with a search for lower electronic states, 3 runs (84 to 98 atoms): 17 to 342 s each on 16 vCPUs (AMD EPYC, Intel Xeon).", "r²SCAN+rVV10 single point on a slab, with a search for lower electronic states, 2 runs (84 to 98 atoms): 101 to 178 s each on 16 vCPUs (AMD EPYC).", "optB88-vdW single point on a slab, with a search for lower electronic states, 2 runs (84 to 98 atoms): 38 to 74 s each on 16 vCPUs (AMD EPYC, Intel Xeon).", "RPBE single point on a slab, with a search for lower electronic states, 2 runs (84 to 98 atoms): 43 to 94 s each on 16 vCPUs (AMD EPYC, Intel Xeon).", "rev-vdW-DF2 force constants of an adsorbate by finite differences in the DFT code, 3 runs (98 atoms): 353 to 605 s each on 16 vCPUs (AMD EPYC)."]}